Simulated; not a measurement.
{"material": "amorphous SiO₂/largely crystalline HfO₂ with an oxide layer of Ba", "family": "dipole layers between amorphous silica and largely crystalline hafnia", "design": {"dopant": "Ba", "codopant": null, "share": 50}, "added_cations_1e14_per_cm2": {"Ba": 7.26}, "method": "Learned potentials made this structure. NEP89 quenched the two films, and PET-MAD relaxed them, and then, with every mass set to 25 u, melted the middle of the stack at 5000 K, held it at 3200 K for 4.5 ps, cooled it to 1400 K in 9 ps and then to 100 K, and relaxed it. r²SCAN at 500 eV (PAW, Γ point, dipole correction) then relaxed it for up to 12 steps, towards 0.12 eV/Å. Atoms tagged 0 stayed where the potentials put them, and those tagged 2 moved as one body. The undoped stacks' and crystalline oxides' values were calculated beforehand in the DFT code, with the same PAW files. A threshold shift is the vacuum step of a blank, which is the same stack with a layer of HfO₂, less this stack's.", "check_against_measurements": "This method missed its check: for six elements, differences between mean shifts were 0.32 V off, where 0.25 was allowed and predicting no change gives 0.44. That supports a large change's direction, and not its size. The other quantities are unchecked. No measured shift was compared for Ba.", "limits": "There is no silicon channel, gate metal or fixed charge, and the layer was put at the interface by hand. The potentials have no explicit long-range electrostatics. PET-MAD's energies favour large dipoles more than r²SCAN's do, so it probably exaggerates differences between layers. The slab's free faces can set its gap. The melt's height is fixed by an assumed volume for each oxide, which the added thickness mostly repeats.", "note": "This is one small glass. Its step scatters from glass to glass by 0.6 to 1.2 V, depending on the layer, so only the mean of many is a prediction. A state's shares are as the DFT code divides it among the atoms, and another division would give other shares.", "zero_of_the_shifts": "The blank only adds HfO₂ to HfO₂, which should shift nothing, yet its vacuum step lies 0.26 ± 0.05 V from that of the stack with no layer, for an unknown cause. So the zero of these shifts is unsure by about that much, and those from the blank were mostly more negative than the measured ones.", "threshold_shift_of_all_cells_V": {"mean": -1.329, "standard_error": 0.079, "cells": 126, "mean_from_the_stack_with_no_layer": -1.066}, "r2SCAN": {"vacuum_step_hafnia_less_silica_eV": -0.169, "slab_gap_eV": 3.968, "highest_filled_state_shares": {"Si": 0.0, "O": 0.94, "Hf": 0.05, "Ba": 0.01}, "lowest_empty_state_shares": {"Si": 0.09, "O": 0.63, "Hf": 0.03, "Ba": 0.25}, "threshold_shift_V": -2.136, "largest_force_left_eV_per_angstrom": 0.178, "dopants": {"Ba": {"effective_coordination_number": 4.88, "oxygen_bond_angstrom": 2.681, "share_of_its_oxygens_on_Si": 0.69, "share_of_its_oxygens_on_Hf": 0.34}}, "Si_O_Si_bridges": 42, "oxygens_on_one_Si": 12, "O_O_bonds": 0}, "structure_from_the_learned_potentials": {"cell_angstrom": [10.5, 10.5, 30.0], "elements": "Si O Si Si Si O O Si O O Si O O O O O Si O Si O O O O Si O Si Si O O O O Si O O O Si Si Si O O O Si Si Si Si O Si O O O O O O Si O O Si O O O O O O O O O Si O O Si O O Hf Hf O O O O Hf O Hf O O O O O O O Hf O O O O Hf Hf O O O Hf Hf O O Hf Hf O O O Hf O O O O O O O Hf Hf O Hf O O O O O O O O Hf O Hf O Hf Hf O O Hf O Hf O Hf O Hf Hf O O Ba Ba O Ba Ba O Ba O O O O Ba O Ba Ba", "tags": "0001010000011000011101010110001101000011101101101010110000110100111010112122212111221112112122221221222122112211222122111122111212112112212211111111111111111111", "positions_angstrom": [[4.517, 4.554, 6.319], [3.075, 4.313, 7.012], [4.161, 9.939, 6.336], [7.946, 7.683, 11.96], [8.043, 7.101, 6.402], [4.193, 0.43, 10.406], [4.951, 3.144, 5.662], [3.866, 0.668, 8.817], [1.1, 3.578, 8.679], [8.564, 9.489, 8.767], [5.426, 1.963, 6.679], [8.492, 0.935, 10.779], [9.764, 6.378, 14.275], [9.339, 2.092, 8.407], [1.422, 2.11, 6.572], [8.844, 5.83, 5.805], [1.598, 0.598, 7.152], [7.651, 9.062, 11.108], [0.75, 1.578, 13.755], [9.129, 6.748, 11.564], [9.036, 8.365, 6.464], [4.266, 5.81, 12.004], [6.899, 2.22, 7.245], [9.904, 10.193, 16.085], [2.257, 0.732, 8.631], [5.172, 6.86, 11.141], [8.759, 9.928, 10.302], [7.51, 6.721, 7.899], [4.508, 1.939, 8.033], [8.569, 0.456, 6.51], [2.266, 9.497, 11.637], [0.697, 9.702, 11.964], [5.689, 4.797, 7.426], [5.02, 5.649, 14.754], [2.621, 10.382, 6.117], [6.006, 6.187, 8.198], [9.541, 4.578, 6.521], [8.461, 1.982, 7.026], [4.405, 8.233, 10.743], [5.597, 6.066, 9.768], [10.264, 9.428, 10.696], [9.264, 9.726, 7.3], [3.548, 2.65, 14.277], [3.851, 5.627, 13.677], [1.624, 3.633, 7.126], [8.028, 2.643, 12.71], [8.279, 2.559, 11.129], [5.227, 0.574, 5.864], [4.967, 2.204, 13.668], [0.638, 4.596, 6.261], [0.395, 8.656, 13.21], [5.017, 7.252, 7.477], [8.427, 0.349, 16.297], [3.895, 9.618, 11.457], [9.304, 4.631, 8.154], [4.519, 5.859, 5.328], [5.155, 7.275, 5.851], [0.322, 10.137, 7.345], [6.462, 7.044, 12.073], [2.394, 1.529, 13.771], [6.736, 7.377, 5.467], [0.264, 0.544, 14.969], [4.384, 8.617, 5.429], [4.37, 9.854, 7.976], [0.369, 0.72, 12.419], [9.718, 3.372, 10.631], [9.662, 7.933, 14.09], [8.979, 3.137, 6.004], [4.565, 9.778, 12.885], [10.008, 3.449, 9.039], [3.33, 2.791, 15.849], [9.716, 8.658, 15.553], [3.743, 2.943, 23.152], [2.12, 7.238, 20.401], [8.986, 1.532, 22.667], [3.745, 1.571, 24.626], [1.996, 4.061, 22.85], [0.183, 2.874, 21.049], [0.244, 2.947, 23.147], [7.342, 2.761, 21.028], [9.111, 1.382, 20.54], [1.786, 4.442, 18.367], [5.491, 1.533, 22.666], [3.741, 6.831, 24.597], [7.155, 8.126, 21.002], [0.167, 8.02, 20.999], [0.267, 0.238, 20.662], [1.998, 9.318, 22.838], [5.308, 6.014, 20.619], [8.922, 10.239, 19.125], [7.243, 4.392, 24.671], [2.119, 9.354, 19.792], [3.74, 4.389, 24.672], [0.246, 8.201, 23.118], [5.491, 5.539, 24.236], [8.992, 4.058, 22.855], [9.365, 7.472, 18.764], [3.749, 9.627, 24.656], [8.996, 0.277, 24.244], [5.464, 2.012, 20.42], [5.491, 4.059, 22.86], [0.245, 4.392, 24.665], [7.246, 8.198, 23.122], [1.884, 3.873, 20.295], [0.242, 6.831, 24.59], [5.489, 6.786, 22.644], [7.012, 4.773, 17.321], [9.08, 6.485, 20.547], [5.5, 9.316, 22.841], [1.996, 6.791, 22.64], [7.308, 5.514, 20.589], [5.461, 7.154, 19.038], [7.24, 1.573, 24.628], [0.248, 9.629, 24.656], [0.245, 1.572, 24.617], [0.151, 9.182, 19.18], [3.747, 8.199, 23.12], [7.24, 6.832, 24.599], [7.434, 3.956, 19.07], [6.879, 0.405, 20.264], [5.417, 4.13, 19.744], [2.001, 2.007, 19.252], [8.987, 6.788, 22.641], [7.25, 9.628, 24.661], [9.218, 4.92, 19.191], [6.132, 9.539, 18.079], [4.012, 7.982, 21.022], [1.995, 5.539, 24.229], [3.565, 2.733, 21.091], [7.241, 2.945, 23.153], [3.276, 5.504, 20.445], [7.378, 0.602, 18.149], [8.993, 5.539, 24.231], [0.422, 10.116, 17.323], [6.088, 2.13, 18.43], [5.498, 0.277, 24.245], [1.999, 1.535, 22.665], [0.244, 5.729, 18.143], [8.996, 9.316, 22.839], [1.999, 0.277, 24.242], [10.173, 4.832, 16.554], [2.306, 0.693, 20.633], [5.656, 9.12, 20.042], [4.323, 0.253, 20.357], [8.708, 2.278, 18.756], [4.901, 3.273, 11.138], [7.263, 7.347, 17.169], [8.213, 8.397, 13.471], [2.837, 8.983, 14.759], [8.323, 4.262, 14.928], [7.07, 3.107, 10.268], [0.897, 2.504, 16.979], [0.169, 3.02, 13.987], [3.169, 4.098, 13.486], [1.473, 7.363, 18.453], [0.65, 5.645, 20.45], [4.385, 4.592, 17.257], [2.676, 6.703, 13.897], [0.6, 5.276, 12.468], [6.86, 0.458, 13.482]]}, "structure_after_r2SCAN": {"cell_angstrom": [10.5, 10.5, 30.0], "elements": "Si O Si Si Si O O Si O O Si O O O O O Si O Si O O O O Si O Si Si O O O O Si O O O Si Si Si O O O Si Si Si Si O Si O O O O O O Si O O Si O O O O O O O O O Si O O Si O O Hf Hf O O O O Hf O Hf O O O O O O O Hf O O O O Hf Hf O O O Hf Hf O O Hf Hf O O O Hf O O O O O O O Hf Hf O Hf O O O O O O O O Hf O Hf O Hf Hf O O Hf O Hf O Hf O Hf Hf O O Ba Ba O Ba Ba O Ba O O O O Ba O Ba Ba", "tags": "0001010000011000011101010110001101000011101101101010110000110100111010112122212111221112112122221221222122112211222122111122111212112112212211111111111111111111", "positions_angstrom": [[4.517, 4.554, 6.319], [3.075, 4.313, 7.012], [4.161, 9.939, 6.336], [8.112, 7.746, 11.971], [8.043, 7.101, 6.402], [4.281, 0.498, 10.379], [4.951, 3.144, 5.662], [3.866, 0.668, 8.817], [1.1, 3.578, 8.679], [8.564, 9.489, 8.767], [5.426, 1.963, 6.679], [8.56, 0.99, 10.774], [9.95, 6.501, 14.251], [9.339, 2.092, 8.407], [1.422, 2.11, 6.572], [8.844, 5.83, 5.805], [1.598, 0.598, 7.152], [7.789, 9.131, 11.145], [1.27, 1.659, 13.542], [9.294, 6.853, 11.486], [9.036, 8.365, 6.464], [4.38, 5.987, 11.984], [6.899, 2.22, 7.245], [10.584, 10.345, 15.904], [2.257, 0.732, 8.631], [5.347, 6.956, 11.13], [8.853, 9.992, 10.284], [7.51, 6.721, 7.899], [4.508, 1.939, 8.033], [8.569, 0.456, 6.51], [2.416, 9.404, 11.339], [0.917, 9.772, 11.796], [5.689, 4.797, 7.426], [4.783, 6.306, 14.81], [2.621, 10.382, 6.117], [6.006, 6.187, 8.198], [9.541, 4.578, 6.521], [8.461, 1.982, 7.026], [4.705, 8.361, 10.676], [5.66, 6.075, 9.767], [10.392, 9.575, 10.57], [9.264, 9.726, 7.3], [4.012, 2.794, 14.084], [3.835, 5.861, 13.599], [1.624, 3.633, 7.126], [8.428, 2.604, 12.833], [8.441, 2.597, 11.247], [5.227, 0.574, 5.864], [5.386, 2.472, 13.322], [0.638, 4.596, 6.261], [0.54, 8.769, 13.028], [5.017, 7.252, 7.477], [9.252, 0.718, 16.199], [4.024, 9.66, 11.424], [9.304, 4.631, 8.154], [4.519, 5.859, 5.328], [5.155, 7.275, 5.851], [0.322, 10.137, 7.345], [6.654, 7.052, 12.048], [2.892, 1.741, 13.464], [6.736, 7.377, 5.467], [0.986, 0.579, 14.763], [4.384, 8.617, 5.429], [4.37, 9.854, 7.976], [0.797, 0.83, 12.22], [9.82, 3.399, 10.628], [9.914, 8.051, 13.996], [8.979, 3.137, 6.004], [4.603, 9.824, 12.886], [10.008, 3.449, 9.039], [4.016, 2.804, 15.675], [10.11, 8.852, 15.418], [4.629, 3.194, 22.975], [3.004, 7.471, 20.199], [9.872, 1.784, 22.49], [4.631, 1.822, 24.45], [2.882, 4.312, 22.673], [1.053, 3.12, 20.866], [1.13, 3.198, 22.971], [8.222, 3.02, 20.851], [10.012, 1.641, 20.38], [2.641, 4.602, 18.196], [6.377, 1.784, 22.489], [4.627, 7.082, 24.421], [8.016, 8.385, 20.824], [1.055, 8.241, 20.813], [1.146, 0.456, 20.527], [2.884, 9.569, 22.661], [6.17, 6.261, 20.452], [9.828, 10.523, 18.952], [8.129, 4.643, 24.494], [2.986, 9.584, 19.55], [4.626, 4.64, 24.496], [1.132, 8.452, 22.942], [6.377, 5.79, 24.059], [9.878, 4.309, 22.679], [10.264, 7.696, 18.603], [4.635, 9.878, 24.48], [9.882, 0.528, 24.067], [6.327, 2.253, 20.274], [6.377, 4.31, 22.684], [1.131, 4.642, 24.488], [8.132, 8.449, 22.946], [2.766, 4.091, 20.127], [1.128, 7.082, 24.413], [6.375, 7.037, 22.467], [7.768, 4.959, 17.158], [9.992, 6.693, 20.373], [6.386, 9.567, 22.664], [2.881, 7.042, 22.463], [8.18, 5.786, 20.38], [6.283, 7.402, 18.875], [8.126, 1.824, 24.451], [1.133, 9.88, 24.48], [1.131, 1.823, 24.441], [0.997, 9.409, 19.025], [4.633, 8.45, 22.943], [8.126, 7.082, 24.422], [8.272, 4.197, 18.93], [7.756, 0.656, 20.108], [6.266, 4.372, 19.595], [2.866, 2.199, 19.091], [9.873, 7.039, 22.464], [8.136, 9.879, 24.485], [10.064, 5.159, 18.963], [7.045, 9.767, 17.935], [4.875, 8.232, 20.851], [2.881, 5.79, 24.052], [4.439, 2.974, 20.916], [8.126, 3.196, 22.976], [4.138, 5.742, 20.253], [8.232, 0.859, 18.03], [9.879, 5.79, 24.054], [1.192, 10.11, 17.052], [6.917, 2.364, 18.274], [6.384, 0.528, 24.068], [2.885, 1.786, 22.488], [1.125, 5.911, 17.942], [9.882, 9.567, 22.662], [2.885, 0.528, 24.066], [11.125, 5.003, 16.342], [3.177, 0.893, 20.475], [6.524, 9.362, 19.884], [5.197, 0.494, 20.188], [9.557, 2.539, 18.596], [4.921, 3.432, 10.97], [8.119, 7.513, 17.068], [8.4, 8.453, 13.476], [3.134, 8.651, 15.037], [9.06, 4.154, 15.026], [7.19, 3.194, 10.485], [1.679, 2.61, 16.854], [0.631, 3.068, 13.823], [3.466, 4.258, 13.481], [2.393, 7.527, 18.226], [1.524, 5.863, 20.248], [5.134, 4.688, 17.1], [2.505, 6.758, 13.587], [0.719, 5.371, 12.32], [6.979, 0.507, 13.344]]}, "run_times": ["melt and quench of 2 cells with the learned potential PET-MAD, 64 runs (160 atoms): 2,282 to 7,462 s each on 4 vCPUs (AMD EPYC, Intel Xeon).", "r²SCAN relaxation, 126 runs (160 atoms): 100 to 864 s each on 16 vCPUs (AMD EPYC, Intel Xeon).", "HSE06 single point, 4 runs (160 atoms): 441 to 710 s each on 16 vCPUs (AMD EPYC, Intel Xeon)."]}